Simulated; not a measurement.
{"formula": "La3Y2Sc", "space_group": "Cmmm", "property": "Bader charges", "method": {"name": "r²SCAN, with Bader's analysis of the density", "program": "our DFT code", "known_error": "In our tests on over 100 crystals, our DFT code's and VASP's mean charges of an element differed by 0.01 e in the median, and by about 0.3 e at most, in perchlorates, where our DFT code's match a calculation with all the electrons."}, "notes": ["Sites are numbered by element in the order of the structure's list, and are given only where an element's atoms differ by 0.05 e or more.", "A Bader charge is not an oxidation state: in a salt it's usually smaller, and in an alloy it also counts how the atoms share the space.", "Our own script averages the atoms' charges, and gives any maximum of the density on a bond between two like atoms of a non-metal or metalloid to those atoms.", "Electrons between the atoms, as in an electride, count as an atom's unless the density has a maximum there."], "values": {"mean_charges_e": {"La": 0.23, "Y": 0.05, "Sc": -0.81}, "charges_of_unlike_sites_e": {"La1": 0.41, "La2": 0.15}, "mean_basin_volumes_Å3": {"La": 34.5, "Y": 33.3, "Sc": 35.4}}, "structure": {"cell": {"a": 5.834, "b": 17.715, "c": 3.977}, "sites": [["La", "2a", 0, 0, 0], ["La", "4i", 0, 0.3477, 0], ["Y", "4j", 0, 0.1738, 0.5], ["Sc", "2c", 0.5, 0, 0.5]], "relaxed_in": "r²SCAN", "starting_structure": "a calculated one from the Alexandria database"}, "ground_state": {"method": "r²SCAN", "program": "our DFT code", "energy_above_hull_meV_per_atom": 78, "magnetic_order": "none"}, "run_times": {"this_property": ["Our DFT code, r²SCAN single point with Bader charges (6 atoms, 432 k-points): 33 s on 4 vCPUs (AMD EPYC)."]}}